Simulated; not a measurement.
{"formula": "NiSnO3", "space_group": "R3c", "property": "electronic permittivity and Born charges", "method": {"name": "HSE06 perturbation theory, with the ions held, on the structure from r²SCAN+U (U = 2.4 eV on Ni), in its magnetic order", "program": "dft", "known_error": "In our tests of HSE06 on 15 magnetic insulators, beside four in which it gave no value or didn't finish, the electronic permittivity was typically 6% from the measured one, and no crystal's mean error was much over 10%, except in two compounds of Eu, whose values were 20 and 51% too high."}, "notes": ["The indices and the reflectance, at normal incidence, hold well below the gap and above the vibrations, and the polarisability is by Clausius and Mossotti's relation. A single permittivity is a mean over directions, and the single index and the reflectance follow from the mean electronic permittivity. The principal indices are listed lowest first, and the birefringence is their spread.", "Tensors have x along a and y in the plane of a and b, and a Born tensor is that of the atom at its site's listed position, with a row for each direction of the field.", "The structure's stability wasn't tested in HSE06.", "The values leave out spin–orbit coupling.", "The remaining notes are on the crystal's structure and ground state.", "In our tests on oxides of divalent Mn or Ni, the gap in r²SCAN with a U was mostly too narrow, by up to 1.8 eV.", "r²SCAN+U can choose the wrong magnetic order, or give one to a crystal that really has none."], "caution": "Some of these results are doubtful; see the notes after them.", "structure": {"cell": {"a": 5.221, "c": 14.012}, "sites": [["Ni", "6a", 0, 0, 0], ["Sn", "6a", 0, 0, 0.2048], ["O", "18b", 0.0332, 0.3647, 0.2691]], "relaxed_in": "r²SCAN+U (U = 2.4 eV on Ni)", "starting_structure": "a calculated one from the Alexandria database"}, "values": {"electronic_permittivity": 4.28, "refractive_index": 2.07, "principal_refractive_indices": [2.055, 2.077, 2.077], "birefringence": 0.022, "reflectance_below_the_gap": 0.121, "electronic_polarisability_Å3_per_formula_unit": 6.88, "electronic_permittivity_tensor": [[4.31, 0, 0], [0, 4.31, 0], [0, 0, 4.22]], "born_charges_e": [{"site": "Ni", "mean": 2.03, "tensor": [[2.06, 0.04, 0], [-0.04, 2.06, 0], [0, 0, 1.98]]}, {"site": "Sn", "mean": 4.29, "tensor": [[4.26, 0.33, 0], [-0.33, 4.26, 0], [0, 0, 4.33]]}, {"site": "O", "mean": -2.11, "tensor": [[-1.93, -0.06, 0.31], [-0.1, -2.29, -0.37], [0.39, -0.42, -2.11]]}]}, "ground_state": {"method": "r²SCAN+U", "program": "dft", "energy_above_hull_meV_per_atom": 22, "magnetic_order": "antiferromagnetic"}, "notes_on_the_results": {"notes": ["The field's k-mesh was a little too coarse. So HSE06's response is corrected by half of the change that PBEsol+U shows from that mesh to a converged one, since HSE06's electronic permittivity changed by about that share in our tests. Uncorrected, the mean electronic permittivity is 4.26.", "The remaining notes are on the crystal's structure and ground state.", "Learned potentials relaxed some other structures of this formula and put them higher, and DFT didn't calculate them, so one may still be lower."]}, "run_times": {"this_property": ["HSE06 single point (10 atoms, 50 k-points, spin-polarised): 15 s on 16 vCPUs (AMD EPYC).", "HSE06 DFPT permittivity and Born charges with their ground state (10 atoms, 50 k-points, spin-polarised): 9.6 min on 16 vCPUs (AMD EPYC).", "PBEsol+U single point, 2 runs (10 atoms, spin-polarised): 7 s (108 k-points) and 10 s (7×7×7 k-mesh) on 4 vCPUs (AMD EPYC).", "PBEsol+U single point with band energies (10 atoms, 7×7×7 k-mesh, bands at 92 k-points, spin-polarised): 11 s on 16 vCPUs (AMD EPYC).", "PBEsol+U single point with band energies, 2 runs (10 atoms, 7×7×7 k-mesh, spin-polarised): 25 s (bands at 30 k-points) and 26 s (bands at 40 k-points) on 4 vCPUs (AMD EPYC).", "PBEsol+U DFPT permittivity and Born charges with their ground state (10 atoms, 50 k-points, spin-polarised): 2.1 min on 4 vCPUs (AMD EPYC).", "PBEsol+U DFPT permittivity and Born charges with their ground state (10 atoms, 5×5×5 k-mesh, 6×6×6 k-mesh for the field's response in a reduced basis, spin-polarised): 2.6 min on 16 vCPUs (AMD EPYC).", "Together these used 3.6 vCPU-hours."]}}